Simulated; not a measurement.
{"formula": "SrNiF6", "space_group": "R-3m", "property": "point defect", "of": {"defect": "Y on Sr's site"}, "method": {"name": "r²SCAN supercell at one k-point, searched from several starting structures in PBEsol, corrected for its size, and set against HSE06's band edges", "program": "VASP 6.6.1, with our DFT code for the band edges and the permittivity, and pydefect 0.10.1 for the correction"}, "notes": ["Charges from +1 to −1 were calculated, in a supercell of 72 atoms whose images lie 9.7 Å apart. There, at one mean-value k-point, away from Γ, VASP relaxed eleven defect structures with PBEsol, and then, with r²SCAN, the best at each charge that the defect held. A relaxation stops, often at its first step in the second functional, once it is predicted to gain under 4 meV more in the first or 8 meV in the second, and that gain is counted. One that runs out of steps may have up to 50 meV left. The size correction (after Kumagai and Oba) uses a static permittivity of 7.5 to 10.2 by axis.", "The remaining notes are on the crystal's structure and ground state.", "The gap of a halide in r²SCAN is typically 25 to 35% too narrow, by our tests."], "caution": "Some of these results are doubtful; see the notes after them.", "structure": {"cell": {"a": 7.106, "c": 6.625}, "sites": [["Sr", "3a", 0, 0, 0], ["Ni", "3b", 0, 0, 0.5], ["F", "18h", 0.115, 0.885, 0.6614]], "relaxed_in": "r²SCAN", "starting_structure": "a measured one from the Crystallography Open Database"}, "values": {"host_band_gap_eV": 3.94, "stable_charges": [1, 0], "further_charges_may_be_stable": true, "transition_levels": [{"charges": "+1/0", "above_valence_band_eV": 2.24, "below_conduction_band_eV": 1.69, "kind": "electron localised at the defect"}], "formation_energy_with_fermi_level_at_valence_band_top_eV": {"+1": -1.26, "0": 0.98}, "formation_energy_with_fermi_level_in_mid_gap_eV": 0.71, "growth_for_these_energies": {"favours_the_defect": "most", "chemical_potentials_from_elements_at_0_K_eV": {"Y": -14.67, "Sr": -10.82}, "in_equilibrium_with": ["F₂ gas at 1000 K and 1 bar", "solid NiF₂ from the Materials Project", "solid YF₃ from the Materials Project"]}, "unpaired_electrons": {"+1": 0, "0": 1}, "capture_of_a_carrier": {"charge_before": 0, "captures": "hole", "zero_phonon_line_eV": 2.24, "relaxation_energy_eV": 1.03, "mean_phonon_energy_meV": 47, "huang_rhys_factor": 22.0, "classical_barrier_to_nonradiative_capture_eV": 0.36, "emission_peak_if_radiative_eV": 1.21, "emission_width_at_300_K_eV": 0.61}}, "ground_state": {"method": "r²SCAN", "program": "our DFT code", "energy_above_hull_meV_per_atom": 0, "magnetic_order": "none"}, "notes_on_the_results": {"notes": ["Aligned by the mean electrostatic potential, HSE06's valence-band top lies 1.26 eV below r²SCAN's, and its conduction-band bottom 0.69 eV above r²SCAN's, whose gap is 1.98 eV with the supercell's settings. Unless it is said below, a deep level stays put while those edges move, so its depth changes by that edge's shift.", "At the level (+1/0) the electron is localised on a single Ni (one with 6 F neighbours). Its energy is taken from the orbital that it fills, in the distorted cell with that orbital empty, since r²SCAN would spread it out, and moves with the conduction-band bottom from r²SCAN to HSE06. It isn't known whether the defect can turn negative, since no starting structure put a second electron into the first one's distortion.", "At a charge of +1, it has 12 F at 2.37 to 2.87 Å, where Sr had 12 F at 2.65 to 2.69 Å. At a charge of 0 the defect has the localised electron. 57% of its orbital is on one Ni, with 31% in all on three F nearby. The Ni's 6 bonds to F, of 1.78 Å, lengthen by between 0.00 and 0.15 Å.", "At a charge of 0 the defect can capture a hole from the valence-band top, which frees 2.24 eV. The atoms then move, by 2.7 amu^½ Å in mass-weighted distance, and give 1.03 eV to phonons, so the emission peaks at 1.21 eV. Of that relaxation, 0.40 eV is the correction for the cell's size, mostly for the ions' polarisation beyond it. The motion and its forces are only those within the cell. By the forces that set off that motion, the phonons' mean energy is 47 meV, and so the Huang–Rhys factor is 22. That makes the band 0.52 eV wide at half its height in the cold, and 0.61 eV at 300 K. The two states' parabolas cross 0.36 eV up, which is the classical barrier to capture without light. Any error in HSE06's gap passes into these energies. Stiff modes rule the phonons' mean energy, so the Huang–Rhys factor is a lower bound. The hole is taken from its band's edge, though by this method it first traps itself in this crystal, by 0.66 eV, which would lower the zero-phonon line by as much. In our tests in GaN, this method's emission peaks were 0.15 to 0.9 eV too low.", "At a charge of −1 the extra electrons spread widely from each of the search's usual starting structures that settled in PBEsol, whose conduction band lies too low. A DX centre isn't ruled out.", "By this method an electron also traps itself in the perfect crystal, by 1.05 eV, so no more than the rest of its depth binds it to the defect.", "F₂ is taken as no richer than at 1000 K and 1 bar, and all else is at 0 K. With the Fermi level less than 1.26 eV above the valence-band top its energy is below zero, so it would form until it had pushed the Fermi level back.", "Only the nearest neighbours are listed, so longer bonds may be left out. The host's Ni may turn high-spin beside a defect, which wasn't sought, so lower states may have been missed. Where Y has a partly filled d shell, its levels are less sure, since r²SCAN misplaces such a shell. In such a compound of Ni, HSE06's gap may be too wide as well as too narrow, and the levels' depths err with it. The edges' error also passes into the formation energies of charged states, and of those with a shallow or localised carrier.", "The remaining notes are on the crystal's structure and ground state.", "An estimate puts this formula's other structure higher. It rests on a stored DFT result in our DFT code's r²SCAN."], "on_the_method": {"known_error": "Twenty donors' levels were 0.15 eV from measured ones on average, but the seven deeper than 0.1 eV were 0.4 off and the worst 1.4; formation energies were 0.5 eV off for Schottky and Frenkel pairs, nearly all in halides, and a like calculation of neutral oxygen vacancies was 0.8 eV off."}}, "run_times": {"this_property": ["Our DFT code, r²SCAN single point (8 atoms, 100 k-points): 7 s on 4 vCPUs (AMD EPYC).", "Our DFT code, HSE06 single point with band energies (8 atoms, 5×5×5 k-mesh, bands at 3 k-points): 30 s on 16 vCPUs (AMD EPYC).", "Our DFT code, r²SCAN single point with band energies (8 atoms, 176 k-points, bands at 4 k-points): 6 s on 4 vCPUs (AMD EPYC).", "Our DFT code, r²SCAN DFPT Γ-point phonons, permittivity and Born charges with their ground state (8 atoms, 160 k-points, further k-points of its own for the field's response): 22 s on 16 vCPUs (AMD EPYC).", "pydefect, finite-size charge corrections, 19 runs: 2 to 4 s each on 4 vCPUs (AMD EPYC), summing to 58 s.", "Its runs, timed or not, include those on the perfect crystal, and any on an element, but not those behind its hull of competing phases."]}}